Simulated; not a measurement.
{"formula": "Mg3CdCl8", "space_group": "R-3m", "property": "orbital make-up of the electronic states", "method": {"name": "r²SCAN+rVV10, with Löwdin's projections of the states", "program": "our DFT code", "known_error": "In our tests on 61 crystals, our DFT code and VASP agreed within 0.05 eV on a centre and 1 point on a share nine times in ten, but another choice of orbitals often changes a share by 10 to 60% of itself, and typically moves a centre by 0.1 eV, or by 0.3 for an early metal's d and 0.7 for a metal's p."}, "notes": ["Our DFT code projects the states on free atoms' orbitals, made orthogonal by Löwdin's method, and our own script averages over energy, so counts and shares are approximate.", "A shell's centre is the mean energy of the middle 80% of its filled states, over all its element's atoms, and its marks are the means around their 10% and 90% points. Its count includes its share of the bonds, so a formally empty shell has one too.", "In our tests against measurement (in arXiv:1505.05245 and arXiv:2007.11150), r²SCAN put the d states of Zn and Cd 1.6 to 3.2 eV too high.", "Energies are from the valence-band top, and states are counted down to −17 eV. A shell may have gaps between its marks, so its centre is a mean and needn't be a level. Weight in a distant band can pull a mark far out, and the centre too.", "The shares of the highest filled and the lowest empty state are means over any states that are degenerate with them. Those within 0.3 eV can differ, since a flatter band nearby can outweigh that state.", "The remaining notes are on the crystal's structure and ground state.", "The gap of a halide in r²SCAN+rVV10 is typically 25 to 35% too narrow, by our tests."], "caution": "Some of these results are doubtful; see the notes after them.", "values": {"filled_shells": {"Cd 4d": {"electrons_per_atom": 10.0, "centre_eV": -6.43, "lower_mark_eV": -6.6, "upper_mark_eV": -5.8}, "Cl 3p": {"electrons_per_atom": 5.7, "centre_eV": -1.58, "lower_mark_eV": -3.1, "upper_mark_eV": -0.4}}, "shares_within_0.3_eV_of_the_valence_band_top_percent": {"Cl 3p": 95, "Cd 4d": 5, "the rest": 1}, "shares_within_0.3_eV_of_the_conduction_band_bottom_percent": {"Cl 3p": 20, "the rest": 80}, "shares_of_the_highest_filled_state_percent": {"Cl 3p": 94, "Cd 4d": 6}, "shares_of_the_lowest_empty_state_percent": {"Cl 3p": 18, "the rest": 82}}, "structure": {"cell": {"a": 7.364, "c": 17.52}, "sites": [["Mg", "9d", 0.5, 0, 0.5], ["Cd", "3b", 0, 0, 0.5], ["Cl", "6c", 0, 0, 0.2446], ["Cl", "18h", 0.1601, 0.8399, 0.0873]], "relaxed_in": "r²SCAN+rVV10", "starting_structure": "a calculated one from the Alexandria database"}, "ground_state": {"method": "r²SCAN+rVV10", "program": "our DFT code", "energy_above_hull_meV_per_atom": 8, "magnetic_order": "none"}, "notes_on_the_results": {"notes": ["The rest of the states lies in shells that aren't named, such as most elements' outer s, or in no orbital, as between the atoms. At the conduction-band bottom it is so large that the named shells are a poor description. Most metals' empty p shells aren't projected on, so their neighbours' counts and shares take in part of that weight.", "The remaining notes are on the crystal's structure and ground state.", "The crystal's relaxation began in space group C2/m with 12 atoms in the primitive cell, and ended within 0.03 Å of the higher symmetry of space group R-3m."]}, "run_times": {"this_property": ["Our DFT code, r²SCAN+rVV10 single point with density of states (12 atoms, 5×5×5 k-mesh, 10×10×10 k-mesh for the density of states): 29 s on 16 vCPUs (Intel Xeon)."]}}